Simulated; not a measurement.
{"formula": "YGa", "space_group": "Cmcm", "property": "relaxed structure and ground state", "method": {"name": "PBEsol", "program": "VASP 6.6.1", "in_general": "The crystal is relaxed with density functional theory in VASP, a plane-wave PAW code, using PBEsol, a GGA functional, with spin. DFT starts from a learned potential's guess (PET-MAD or PET-OMat) where that lies near the starting structure, and from the starting structure too where the guess goes far. A few collinear magnetic orders are tried wherever a moment survives, and the relaxation keeps the starting symmetry unless such an order lowers it. All this is at 0 K, for perfectly ordered crystals, without zero-point energy, spin–orbit coupling, a Hubbard U or long-range dispersion forces. VASP gives the energies, forces and stresses, and our own optimiser moves the atoms and the cell, with the stress corrected for the finite cutoff."}, "structure": {"cell": {"a": 4.281, "b": 10.786, "c": 4.016}, "sites": [["Y", "4c", 0, 0.1396, 0.25], ["Ga", "4c", 0, 0.4244, 0.25]], "relaxed_in": "PBEsol", "starting_structure": "a measured one from the Crystallography Open Database", "before_relaxation": {"space_group": "Cmcm", "cell": {"a": 4.302, "b": 10.86, "c": 4.073}, "sites": [["Y", "4c", 0, 0.138, 0.25], ["Ga", "4c", 0, 0.417, 0.25]]}}, "values": {"volume_Å3_per_atom": 23.18, "density_g_per_cm3": 5.68, "formation_energy_eV_per_atom": -0.701, "band_gap_eV": 0.0, "magnetic_order": "none"}, "measured": ["Measured at an unlisted temperature: a = 4.302 Å, b = 10.860 Å and c = 4.073 Å (Schob and Parthé, Acta Crystallographica 19, 214, 1965; COD 2310244). The relaxed volume is 2.5% smaller. In the measured cell, the relaxed fractional coordinates put every atom within 0.08 Å of its measured place."], "notes_on_the_results": {"notes": ["Relaxed YGa: space group Cmcm, 4 atoms in the primitive cell, 23.18 Å³ per atom, 5.68 g/cm³", "Neighbours: Y has 7 Ga (4 at 3.01, 1 at 3.07 and 2 at 3.16 Å) and 6 Y (2 at 3.62 and 4 at 3.78 Å). Ga has 2 Ga at 2.59 Å (102° apart) and 7 Y (4 at 3.01, 1 at 3.07 and 2 at 3.16 Å).", "Formation energy: −0.701 eV per atom, from hcp Y (space group P6_3/mmc) and α-Ga (space group Cmce).", "Magnetism: no moments. No lower state came from starting with parallel or opposed spins.", "Band gap (PBEsol): none, so it is a metal. The density of states at the Fermi level, averaged over about 0.1 eV, is 0.95 per eV per atom."]}, "run_times": {"this_calculation": ["VASP, PBEsol single point, 8 runs (light settings): from 15 s (4 atoms, 75 k-points, spin-polarised) to 2.2 min (8 atoms, 128 k-points, spin-polarised) on 16 vCPUs, summing to 7.6 min.", "The learned potential PET-OMat, finite-difference Hessian to precondition DFT's relaxation, 2 runs (4 atoms): 9 to 13 s each on 4 vCPUs (Intel Xeon).", "VASP, PBEsol relaxation, 2 runs (4 atoms): 86 s (200 k-points, 4 steps) and 2.1 min (1,200 k-points, 3 steps) on 16 vCPUs (AMD EPYC).", "VASP, PBEsol single point with band energies (4 atoms, 480 k-points, bands at 209 k-points): 52 s on 16 vCPUs (Intel Xeon).", "Together these used 3.2 vCPU-hours."]}}